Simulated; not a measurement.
{"formula": "NaTlMnCl5", "space_group": "C2/c", "property": "magnetic ground state among collinear orders", "method": {"name": "r²SCAN+U+rVV10 (U = 1.7 eV on Mn)", "program": "dft", "known_error": "On oxides and halides with a U in our tests, it told rightly whether a magnet has a net moment or is an antiferromagnet in 158 of 184, missed measured ordered moments by 0.3 μB on average, and gave an order to 10 of 11 that really have none. Its competing phases and elements may have used any of our builds. Put on one zero, their energies agreed within 0.13 meV per atom in nine of ten, but about one magnetic run in fifty ended in another state."}, "notes": ["The moments are spins alone, and a site's is that within a sphere whose radius is about 0.4 of its atom's shortest bond.", "A label such as Cl1 counts that element's sites, in the structure's order.", "The values with spin–orbit coupling rest on a further run, with no atom moved and the spins started along c. All the others leave it out.", "In our tests on five chlorides and bromides, the gap in r²SCAN with a U was up to 1.5 eV too narrow."], "caution": "Some of these results are doubtful; see the notes after them.", "values": {"magnetic_order": "ferromagnetic", "kind_of_order_is_decided_in_this_method": false, "net_moment_μB_per_formula_unit": 4.0, "magnetisation_T": 0.21, "site_moments_μB": {"Mn": 3.72, "Cl1": -0.05}, "with_spin_orbit": {"sizes_of_spin_moments_μB": {"Mn": 3.72}, "net_spin_moment_μB_per_formula_unit": 4.0}, "without_it_on_the_same_k_points": {"sizes_of_spin_moments_μB": {"Mn": 3.72}, "net_spin_moment_μB_per_formula_unit": 4.0}, "list_of_orders": [{"order": "parallel spins", "energy_meV_per_magnetic_atom": 0}, {"order": "spins opposed in all of the Mn–Mn pairs at 4.96 Å and all at 6.40 Å", "energy_meV_per_magnetic_atom": 0.9}, {"order": "spins opposed in none of the Mn–Mn pairs at 4.96 Å and half at 6.40 Å", "energy_meV_per_magnetic_atom": 1.3}, {"order": "spins opposed in all of the Mn–Mn pairs at 4.96 Å and half at 6.40 Å", "energy_meV_per_magnetic_atom": 1.3}]}, "structure": {"cell": {"a": 8.305, "b": 12.971, "c": 9.315, "beta": 119.04}, "sites": [["Na", "4a", 0, 0, 0], ["Tl", "4e", 0, 0.32, 0.25], ["Mn", "4e", 0, 0.669, 0.25], ["Cl", "4e", 0, 0.0945, 0.25], ["Cl", "8f", 0.0659, 0.2171, 0.6023], ["Cl", "8f", 0.151, 0.4434, 0.9525]], "relaxed_in": "r²SCAN+U+rVV10 (U = 1.7 eV on Mn)", "starting_structure": "a calculated one from the Alexandria database"}, "ground_state": {"method": "r²SCAN+U+rVV10", "program": "dft", "energy_above_hull_meV_per_atom": 158}, "notes_on_the_results": {"notes": ["By their coarse meshes of k-points, the list's energies can be several meV off.", "The magnetic order is undecided, since the lowest states are too close to rank with confidence. One of them has opposed spins and no net moment, and the values are for another.", "This is the lowest state found from 14 collinear starts. The list's distances and energies, per Mn, are from rougher runs with fewer k-points, on the structure relaxed from parallel spins. With the full k-points, and relaxed only where that promised a gain, the best other state lies 0.9 meV per Mn higher. The gap depends on the order: in r²SCAN+U+rVV10 and on the same k-points, another state, with opposed spins and no net moment, has a gap that is 0.07 eV wider. In the rougher runs, an opposed order at +1.3 meV per Mn has a gap in r²SCAN+U+rVV10 that is 0.16 eV wider than parallel spins'. The list leaves out further states, from +1.3 up.", "The electrons with a U may settle in several states, and this is the lowest that a search found in this cell."]}}